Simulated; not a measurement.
{"material": "amorphous SiO₂/largely crystalline HfO₂ with an oxide layer of 50% In and 50% Li, at 3.6×10¹⁴ cations/cm²", "family": "thinner and thicker dipole layers between amorphous silica and largely crystalline hafnia", "design": {"dopant": "Li", "codopant": "In", "share": 50, "cations": 4}, "added_cations_1e14_per_cm2": {"In": 1.81, "Li": 1.81}, "method": "Learned potentials made this structure. NEP89 quenched the two films, and PET-MAD relaxed them, and then, with every mass set to 25 u, melted the middle of the stack at 5000 K, held it at 3200 K for 4.5 ps, cooled it to 1400 K in 9 ps and then to 100 K, and relaxed it. r²SCAN in our DFT code at 500 eV (PAW, Γ point, dipole correction) then relaxed it for up to 12 steps, towards 0.12 eV/Å. Atoms tagged 0 stayed where the potentials put them, and those tagged 2 moved as one body. The undoped stacks' and crystalline oxides' values were calculated beforehand in our DFT code, with the same PAW files. A threshold shift is the vacuum step of a blank, which is the same stack with a layer of HfO₂, less this stack's. The blank's layer has as many cations as this one. What HSE06 adds to the blank is taken from a blank with eight. No cell was tested for whether bonds still join the silica to the hafnia.", "check_against_measurements": {"summary": "At these doses this method failed its check, on La, Al and Y. With 4 cations their shifts from the blank were 0.165 V off (root mean square), where predicting no shift gives 0.166, and with 12 they were 0.37 V off, against 0.29. From the stack with no layer, which wasn't the check's zero, they were 0.05 and 0.20 V off. At both doses the three came out in the measured order, and differences between them were 0.04 and 0.31 V off, against 0.26 and 0.47 for predicting none. The measured values were interpolated or scaled from other doses. The other elements, and the gap, thickness and energy, are unchecked.", "properties": {}}, "limits": "There is no silicon channel, gate metal or fixed charge, and the layer was put at the interface by hand. The potentials have no explicit long-range electrostatics. PET-MAD's energies favour large dipoles more than r²SCAN's do, so it probably exaggerates differences between layers. The slab's free faces can set its gap. The melt's height is fixed by an assumed volume for each oxide, which the added thickness mostly repeats.", "zero_of_the_shifts": "The blank only adds HfO₂ to HfO₂, which should shift nothing, yet its vacuum step lies 0.21 ± 0.05 V from that of the stack with no layer, for an unknown cause. So the zero of these shifts is unsure by about that much, and those from the blank were mostly more negative than the measured ones.", "cells": 128, "threshold_shift_V": {"mean": -0.477, "standard_error": 0.083}, "added_thickness_angstrom": {"mean": 0.856, "standard_error": 0.019}, "slab_gap_r2SCAN_plus_HSE06_opening_eV": {"mean": 4.518, "standard_error": 0.056}, "energy_per_cation_from_crystalline_oxide_eV": {"mean": -0.112, "standard_error": 0.059}, "single_cells_shifts_V": [-1.09, -0.82, -0.05, 2.06, -0.05, -1.26, -0.99, 1.22, -0.56, -0.33, 0.09, -0.2, -0.82, -0.99, -0.28, -0.23, -0.87, -0.36, 0.62, -0.38, -0.81, -0.19, -0.96, -0.99, -1.83, 1.73, 1.22, -1.15, -0.3, -1.19, -0.43, -1.01, -0.03, -1.43, 0.7, -2.03, -0.62, 1.13, -1.18, -2.86, -1.24, 1.22, -1.08, -0.1, 1.09, 0.39, -1.6, -0.75, -0.22, 0.88, -1.79, -1.27, -1.1, 0.04, 0.06, -0.89, -0.73, 1.04, -1.72, -0.79, 0.05, -0.63, -0.46, -0.21, 1.05, -2.5, -0.36, -0.41, 0.24, -1.68, -0.05, -0.22, 1.07, -0.57, -0.7, -0.5, 0.59, -1.82, -0.34, -1.01, -0.03, -0.36, 0.11, -0.87, -3.28, -0.53, 0.94, 0.25, 0.19, -0.98, 1.69, -0.56, 0.62, -0.96, -1.43, 0.65, -0.55, -1.86, -1.02, -1.6, -0.25, -0.51, 0.18, 0.24, -1.08, -1.95, -0.37, -0.56, -1.48, -0.16, -1.54, -0.15, -2.68, 0.41, -1.73, -0.07, 0.43, -0.04, -0.48, -0.38, -1.06, 0.07, -0.8, 0.03, -2.04, -0.58, -0.09, -0.32], "report": "Means over 128 cells, each ± its standard error. Learned potentials melted, quenched and relaxed them, and r²SCAN relaxed their middles further.\nThreshold shift from the blank: −0.48 ± 0.08 V. Single cells scatter by 0.94 V, with quartiles of −1.02, −0.44 and +0.03 V.\nThat is a dipole of −0.35 ± 0.06 D for each added cation, counted positive where the hafnia's side is positive.\nFrom the stack with no layer, the shift would be −0.26 ± 0.08 V. At this dose that zero came nearer the measurements, on the three elements that were compared.\nFormal ionic charges on the same atoms, with no electronic screening, would give −1.08 ± 0.29 V from the blank.\nIn 4 of the cells, HSE06 at fixed atoms moves the shift by −0.00 ± 0.03 V. That isn't included.\nNo measured shift was compared for In.\nNo measured shift was compared for Li.\nIn: effective coordination number 4.5, with In–O bonds of 2.11 Å. Of its oxygens, 49% also bind Si and 64% Hf. Its depths have a standard deviation of 1.6 Å.\nLi: effective coordination number 3.0, with Li–O bonds of 1.96 Å. Of its oxygens, 57% also bind Si and 61% Hf. Its depths have a standard deviation of 2.6 Å.\nAgainst the stack with no layer, Si–O–Si bridges change by −1.5 ± 0.2 a cell, and oxygens on just one Si by +3.0 ± 0.4. Against the blank, whose HfO₂ itself opens about two bridges, they change by +0.1 ± 0.2 and −0.1 ± 0.4.\nThickness added to the stack with no layer: +0.86 ± 0.02 Å. The melt was held 0.85 Å taller, by an assumed 23.5 Å³ for each added cation with its oxygen, so this thickness mostly repeats an input.\nGap of the whole slab: 4.52 ± 0.06 eV, against 5.13 in the blank. It is r²SCAN's mean of 3.44 eV, plus the 1.08 eV that HSE06 adds in 4 of the cells.\nIn r²SCAN the highest filled state lies 95% on O, with 44% in the two unmelted outer layers. In r²SCAN the lowest empty state lies 52% on O, 26% on In, 16% on Hf, 5% on Si, with 17% in the two unmelted outer layers. A state's shares are as our DFT code divides it among the atoms, and another division would give other shares.\nEnergy to take in a cation from In₂O₃ (space group 206, relaxed in r²SCAN in VASP) and Li₂O (space group 225, relaxed in r²SCAN in VASP): −0.11 ± 0.06 eV. It includes what the fast quench leaves in the glass.\nThe blank's layer has as many cations as this one. What HSE06 adds to the blank is taken from a blank with eight. No cell was tested for whether bonds still join the silica to the hafnia.\nr²SCAN's root mean square force on the melted atoms was 0.19 eV/Å before it relaxed them. The largest force left in a cell has a median of 0.10 eV/Å, and is at most 1.96.", "run_times": ["melt and quench of 2 cells with the learned potential PET-MAD, 64 runs (152 atoms): 3,425 to 6,943 s each on 4 vCPUs (AMD EPYC, Intel Xeon).", "r²SCAN relaxation in our DFT code, 128 runs (152 atoms): 103 to 882 s each on 16 vCPUs (AMD EPYC, Intel Xeon).", "HSE06 single point in our DFT code, 4 runs (152 atoms): 341 to 690 s each on 16 vCPUs (AMD EPYC, Intel Xeon)."]}